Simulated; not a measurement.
{"formula": "La2Rh3CuAs4", "space_group": "P-4m2", "property": "electric field gradients and quadrupole couplings", "method": {"name": "r²SCAN", "program": "dft", "known_error": "In our tests on 74 crystals, 83 quadrupole couplings of various elements lay typically 10% from the measured ones, and within 25% four times in five, though small ones can be far off."}, "notes": ["The gradients are for atoms at rest. Vzz is the tensor's principal value of largest size. A coupling is the size of eQVzz/h, for the isotope's tabulated quadrupole moment Q (Stone, IAEA, INDC(NDS)-0833, 2021). A site's number counts its element's sites in the structure's order."], "values": {"sites": {"La": {"Vzz_1e21_V_per_m2": -1.84, "asymmetry": 0.37, "isotope": "139La", "quadrupole_coupling_size_MHz": 9.16, "highest_NQR_line_MHz": 1.94}, "Rh1": {"Vzz_1e21_V_per_m2": -1.2, "asymmetry": 0.0}, "Rh2": {"Vzz_1e21_V_per_m2": -3.82, "asymmetry": 0.02}, "Cu": {"Vzz_1e21_V_per_m2": 0.54, "asymmetry": 0.0, "Vzz_axis": "along c", "isotope": "63Cu", "quadrupole_coupling_size_MHz": 2.87, "highest_NQR_line_MHz": 1.44}, "As1": {"Vzz_1e21_V_per_m2": -8.9, "asymmetry": 0.0, "isotope": "75As", "quadrupole_coupling_size_MHz": 66.9, "highest_NQR_line_MHz": 33.5}, "As2": {"Vzz_1e21_V_per_m2": -9.09, "asymmetry": 0.0, "isotope": "75As", "quadrupole_coupling_size_MHz": 68.3, "highest_NQR_line_MHz": 34.2}, "As3": {"Vzz_1e21_V_per_m2": -2.36, "asymmetry": 0.13, "isotope": "75As", "quadrupole_coupling_size_MHz": 17.7, "highest_NQR_line_MHz": 8.89}}}, "structure": {"cell": {"a": 4.367, "c": 9.778}, "sites": [["La", "2g", 0, 0.5, 0.2514], ["Rh", "1a", 0, 0, 0], ["Rh", "2g", 0, 0.5, 0.6147], ["Cu", "1b", 0.5, 0.5, 0], ["As", "1c", 0.5, 0.5, 0.5], ["As", "1d", 0, 0, 0.5], ["As", "2g", 0, 0.5, 0.8686]], "relaxed_in": "r²SCAN", "starting_structure": "a calculated one from the Alexandria database"}, "ground_state": {"method": "r²SCAN", "program": "dft", "energy_above_hull_meV_per_atom": 26, "magnetic_order": "none"}, "notes_on_the_results": {"notes": ["By Löwdin's projections, Cu's d orbitals hold 9.72 electrons, and dxy + dx²−y² − (dxz + dyz)/2 − dz² is +0.02, with z along the axis of Vzz. These counts move charge from anions to cations, so they compare only between sites with like neighbours, and to about 0.03 electron. A positive imbalance makes Vzz more positive, but uneven p orbitals, which aren't counted, often outweigh it.", "At La, Rh1, Rh2, As1, As2 and As3, a coarser mesh of k-points may change the gradient by up to a quarter, or by 0.04 × 10²¹ V/m² where it is small."]}, "run_times": {"this_property": ["r²SCAN single point with electric field gradients (10 atoms, 2,028 k-points): 35 s on 16 vCPUs (AMD EPYC).", "r²SCAN single point with electric field gradients (10 atoms, 1,024 k-points): 58 s on 4 vCPUs (AMD EPYC).", "r²SCAN single point (10 atoms, 486 k-points): 48 s on 4 vCPUs (AMD EPYC).", "Together these used 16 vCPU-minutes."]}}